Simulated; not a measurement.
{"material": "amorphous SiO₂/largely crystalline HfO₂ with an oxide layer of V, at 10.9×10¹⁴ cations/cm²", "family": "thinner and thicker dipole layers between amorphous silica and largely crystalline hafnia", "design": {"dopant": "V", "codopant": null, "share": 50, "cations": 12}, "added_cations_1e14_per_cm2": {"V": 10.88}, "method": "Learned potentials made this structure. NEP89 quenched the two films, and PET-MAD relaxed them, and then, with every mass set to 25 u, melted the middle of the stack at 5000 K, held it at 3200 K for 4.5 ps, cooled it to 1400 K in 9 ps and then to 100 K, and relaxed it. r²SCAN at 500 eV (PAW, Γ point, dipole correction) then relaxed it for up to 12 steps, towards 0.12 eV/Å. Atoms tagged 0 stayed where the potentials put them, and those tagged 2 moved as one body. The undoped stacks' and crystalline oxides' values were calculated beforehand in the DFT code, with the same PAW files. A threshold shift is the vacuum step of a blank, which is the same stack with a layer of HfO₂, less this stack's. Each film's order is measured by the strongest Bragg peak of its outermost 12 cations, which is 1 in a perfect crystal. With only that many atoms, even a glass has a sizeable peak by chance. They are mostly atoms that are held during the melt, so either film can be less ordered nearer the layer. A cell counts only if a chain of bonds to oxygen joins the silica to the hafnia. By our own rule, a bond is within 1.25 times the sum of two covalent radii, or 3.1 Å for Ag, Cd, Hg, Tl, Pb, Bi and Po. This test wasn't applied to the blank's cells, or to those of the check against measurements. The blank's layer has as many cations as this one. What HSE06 adds to the blank is taken from a blank with eight.", "check_against_measurements": "At this dose the method failed its check. With La, Al and Y, mean shifts from the blank were 0.37 V off, where predicting no shift gives 0.29, though the three came out in the measured order. From the stack with no layer, which wasn't the check's zero, they were 0.20 V off. The measured values were interpolated or scaled from other doses, and the other elements and quantities are unchecked at this one. No measured shift was compared for V.", "limits": "There is no silicon channel, gate metal or fixed charge, and the layer was put at the interface by hand. The potentials have no explicit long-range electrostatics. PET-MAD's energies favour large dipoles more than r²SCAN's do, so it probably exaggerates differences between layers. The slab's free faces can set its gap. The melt's height is fixed by an assumed volume for each oxide, which the added thickness mostly repeats.", "zero_of_the_shifts": "The blank only adds HfO₂ to HfO₂, which should shift nothing, yet its vacuum step lies 0.41 ± 0.05 V from that of the stack with no layer, for an unknown cause. So the zero of these shifts is unsure by about that much, and those from the blank were mostly more negative than the measured ones.", "threshold_shift_of_all_cells_V": {"mean": -0.652, "standard_error": 0.079, "cells": 111, "mean_from_the_stack_with_no_layer": -0.259}, "left_out_of_the_mean_because": "the gap was under 0.2 eV", "r2SCAN": {"vacuum_step_hafnia_less_silica_eV": -2.372, "slab_gap_eV": 0.13, "highest_filled_state_shares": {"O": 0.2, "Si": 0.0, "Hf": 0.02, "V": 0.79}, "lowest_empty_state_shares": {"O": 0.2, "Si": 0.0, "Hf": 0.02, "V": 0.78}, "threshold_shift_V": -0.42, "largest_force_left_eV_per_angstrom": 0.105, "dopants": {"V": {"effective_coordination_number": 4.13, "oxygen_bond_angstrom": 1.754, "share_of_its_oxygens_on_Si": 0.05, "share_of_its_oxygens_on_Hf": 0.51}}, "strongest_Bragg_peak_of_the_outermost": {"Hf": 1.0, "Si": 0.59}, "fewest_bonds_to_cut_to_part_the_films": 2, "Si_O_Si_bridges": 47, "oxygens_on_one_Si": 2, "O_O_bonds": 1}, "structure_from_the_learned_potentials": {"cell_angstrom": [10.5, 10.5, 32.0], "elements": "O O O O O O Si O O O O Si O Si O O O O O O Si Si O O O Si O O Si Si O O Si O O O Si Si O O O Si O Si O Si O O O O O Si Si Si O O Si Si O Si O Si O Si O O O Si O O O Si O Hf Hf O O Hf O Hf Hf O O Hf O O Hf O O O O O Hf Hf Hf O O O O O O Hf O Hf O O O Hf O Hf O Hf Hf Hf O O Hf O O O O O O Hf O O O O O O O O Hf O O O Hf Hf O O Hf Hf O O V O O O O O V O O O V V O O O O O O V O O V O V O O O O O O O O V V O V O V V O O O", "tags": "011100101001001010101011100101000010110010110100011001110010010011011101122211221122222221111111222122221222111221111121211112221121122121222111111111111111111111111111111111111111111111", "positions_angstrom": [[5.513, 0.102, 5.669], [9.773, 0.619, 9.986], [0.077, 6.41, 12.296], [6.288, 6.977, 10.337], [1.048, 9.253, 6.433], [4.401, 6.578, 8.558], [4.314, 3.529, 9.763], [0.268, 1.223, 5.628], [5.815, 1.098, 12.626], [9.171, 1.807, 7.614], [7.974, 6.078, 5.5], [4.473, 1.994, 12.341], [6.774, 4.021, 6.478], [9.333, 6.546, 8.242], [8.214, 10.394, 11.991], [2.059, 8.61, 8.747], [9.971, 8.745, 11.194], [5.366, 3.629, 8.56], [9.381, 6.599, 9.864], [2.837, 3.448, 9.12], [5.15, 7.673, 9.469], [8.251, 4.642, 6.279], [4.351, 4.816, 10.755], [8.051, 7.118, 12.157], [4.483, 3.497, 13.021], [6.03, 10.327, 8.684], [4.247, 4.987, 6.516], [6.375, 0.154, 10.193], [10.263, 1.562, 8.767], [2.571, 8.738, 10.264], [8.074, 7.434, 7.687], [4.642, 2.486, 6.261], [9.298, 1.867, 5.994], [9.106, 3.44, 5.557], [0.392, 0.446, 12.382], [2.879, 0.58, 6.168], [6.988, 0.827, 11.511], [1.575, 6.1, 11.729], [4.71, 0.629, 8.143], [7.489, 8.835, 5.573], [3.162, 1.128, 12.798], [4.408, 0.924, 6.553], [1.983, 7.527, 11.126], [1.861, 0.902, 11.822], [7.22, 0.104, 7.63], [4.258, 4.992, 12.368], [5.75, 8.758, 8.446], [9.016, 5.047, 7.668], [2.831, 7.26, 6.612], [1.693, 2.383, 11.206], [2.237, 10.223, 10.781], [1.318, 0.357, 6.549], [1.547, 7.996, 7.339], [1.499, 3.482, 10.041], [2.776, 5.592, 12.732], [1.376, 4.98, 10.59], [7.268, 7.373, 6.254], [4.265, 6.544, 6.936], [7.34, 9.812, 16.965], [5.257, 3.793, 6.947], [1.049, 0.831, 8.086], [6.749, 6.261, 11.693], [5.643, 7.14, 6.293], [7.098, 10.354, 6.018], [4.542, 2.242, 10.728], [4.166, 8.524, 10.415], [0.276, 7.023, 7.622], [9.725, 10.32, 11.406], [7.298, 4.767, 11.397], [0.185, 3.05, 9.237], [8.124, 0.929, 5.356], [9.483, 7.214, 11.378], [9.402, 4.721, 22.891], [0.428, 1.895, 26.213], [0.429, 7.15, 26.211], [5.681, 3.048, 26.635], [7.358, 9.798, 21.223], [6.531, 2.76, 17.659], [9.182, 8.3, 26.636], [9.18, 9.735, 25.107], [2.114, 8.776, 21.348], [5.525, 7.295, 22.657], [2.174, 8.298, 26.637], [7.428, 7.152, 26.216], [7.428, 0.646, 24.627], [3.928, 0.646, 24.625], [2.179, 4.484, 25.114], [5.679, 8.299, 26.644], [9.179, 5.858, 26.585], [7.85, 6.796, 14.935], [5.626, 4.775, 22.953], [1.076, 5.148, 20.833], [6.718, 6.039, 18.755], [5.798, 3.503, 21.244], [7.434, 0.84, 22.551], [6.879, 1.122, 18.759], [7.432, 3.372, 24.82], [3.929, 5.897, 24.629], [0.432, 5.889, 24.632], [5.652, 9.983, 22.979], [0.43, 3.363, 24.822], [3.928, 7.148, 26.216], [5.676, 0.608, 26.581], [2.178, 9.733, 25.106], [9.134, 2.039, 22.856], [0.429, 8.613, 24.813], [2.181, 5.856, 26.586], [5.68, 4.488, 25.11], [3.894, 9.857, 21.094], [4.041, 0.786, 22.52], [3.874, 4.411, 21.183], [5.678, 9.736, 25.112], [9.182, 4.486, 25.113], [7.296, 6.222, 22.526], [0.396, 7.673, 21.044], [6.827, 4.729, 16.711], [3.866, 6.019, 22.485], [9.257, 10.071, 22.93], [2.177, 3.045, 26.643], [9.846, 1.741, 15.903], [3.929, 3.371, 24.825], [2.208, 7.284, 22.759], [7.621, 2.275, 21.035], [5.605, 8.714, 21.167], [0.495, 10.25, 21.035], [9.178, 0.605, 26.58], [3.93, 8.62, 24.827], [0.428, 0.639, 24.628], [2.485, 2.099, 22.373], [9.65, 3.774, 12.185], [7.428, 5.898, 24.632], [9.776, 6.048, 18.681], [9.341, 8.978, 21.14], [9.179, 3.047, 26.64], [5.677, 5.857, 26.584], [8.399, 1.908, 13.656], [7.429, 1.902, 26.209], [0.378, 6.226, 22.501], [7.428, 8.62, 24.825], [2.177, 0.603, 26.578], [3.928, 1.898, 26.21], [0.476, 1.037, 22.59], [5.676, 2.023, 22.672], [2.17, 10.099, 22.989], [8.313, 1.028, 15.024], [2.998, 0.553, 18.296], [7.54, 4.629, 21.376], [8.972, 7.323, 22.471], [7.665, 2.255, 11.142], [7.3, 7.317, 17.39], [3.297, 7.031, 18.796], [1.158, 9.586, 16.792], [2.036, 8.6, 19.251], [8.778, 9.348, 19.222], [7.133, 8.279, 15.882], [2.067, 3.626, 21.438], [3.726, 7.314, 20.662], [2.123, 4.728, 22.984], [7.051, 1.809, 15.928], [7.4, 4.261, 13.96], [2.088, 5.919, 18.615], [0.414, 2.87, 21.623], [7.245, 9.938, 18.635], [4.453, 2.733, 17.736], [5.465, 6.056, 12.711], [3.564, 2.039, 18.993], [6.871, 7.009, 20.52], [8.989, 3.409, 21.517], [8.592, 3.087, 17.818], [6.29, 4.074, 19.243], [5.836, 9.088, 19.143], [2.304, 3.001, 19.659], [9.421, 4.573, 15.701], [3.433, 8.091, 17.318], [4.779, 6.226, 18.522], [5.627, 8.277, 15.468], [0.375, 4.97, 19.088], [8.114, 3.494, 12.316], [4.575, 1.864, 20.37], [7.796, 5.149, 15.313], [9.176, 9.894, 14.928], [9.834, 3.225, 16.752], [2.389, 9.447, 17.763], [9.587, 3.911, 19.993], [7.778, 9.697, 14.58], [0.661, 3.771, 17.714]]}, "structure_after_r2SCAN": {"cell_angstrom": [10.5, 10.5, 32.0], "elements": "O O O O O O Si O O O O Si O Si O O O O O O Si Si O O O Si O O Si Si O O Si O O O Si Si O O O Si O Si O Si O O O O O Si Si Si O O Si Si O Si O Si O Si O O O Si O O O Si O Hf Hf O O Hf O Hf Hf O O Hf O O Hf O O O O O Hf Hf Hf O O O O O O Hf O Hf O O O Hf O Hf O Hf Hf Hf O O Hf O O O O O O Hf O O O O O O O O Hf O O O Hf Hf O O Hf Hf O O V O O O O O V O O O V V O O O O O O V O O V O V O O O O O O O O V V O V O V V O O O", "tags": "011100101001001010101011100101000010110010110100011001110010010011011101122211221122222221111111222122221222111221111121211112221121122121222111111111111111111111111111111111111111111111", "positions_angstrom": [[5.513, 0.102, 5.669], [9.755, 0.637, 9.998], [0.072, 6.439, 12.29], [6.277, 6.956, 10.352], [1.048, 9.253, 6.433], [4.401, 6.578, 8.558], [4.313, 3.531, 9.763], [0.268, 1.223, 5.628], [5.805, 1.102, 12.636], [9.171, 1.807, 7.614], [7.974, 6.078, 5.5], [4.472, 2.005, 12.343], [6.774, 4.021, 6.478], [9.333, 6.546, 8.242], [8.225, 10.439, 12.07], [2.059, 8.61, 8.747], [9.945, 8.769, 11.201], [5.366, 3.629, 8.56], [9.371, 6.613, 9.865], [2.837, 3.448, 9.12], [5.155, 7.668, 9.471], [8.251, 4.642, 6.279], [4.355, 4.813, 10.763], [8.041, 7.142, 12.167], [4.483, 3.505, 13.031], [6.03, 10.327, 8.684], [4.247, 4.987, 6.516], [6.43, 0.198, 10.186], [10.263, 1.562, 8.767], [2.576, 8.743, 10.261], [8.074, 7.434, 7.687], [4.642, 2.486, 6.261], [9.298, 1.867, 5.994], [9.106, 3.44, 5.557], [0.4, 0.458, 12.387], [2.879, 0.58, 6.168], [7.002, 0.857, 11.542], [1.564, 6.108, 11.72], [4.71, 0.629, 8.143], [7.489, 8.835, 5.573], [3.158, 1.143, 12.802], [4.408, 0.924, 6.553], [1.985, 7.531, 11.12], [1.866, 0.91, 11.82], [7.22, 0.104, 7.63], [4.25, 5.001, 12.374], [5.75, 8.758, 8.446], [9.016, 5.047, 7.668], [2.831, 7.26, 6.612], [1.692, 2.391, 11.207], [2.241, 10.227, 10.783], [1.318, 0.357, 6.549], [1.547, 7.996, 7.339], [1.496, 3.487, 10.037], [2.757, 5.582, 12.723], [1.366, 4.986, 10.583], [7.268, 7.373, 6.254], [4.265, 6.544, 6.936], [7.927, 10.017, 17.326], [5.257, 3.793, 6.947], [1.049, 0.831, 8.086], [6.736, 6.273, 11.73], [5.643, 7.14, 6.293], [7.098, 10.354, 6.018], [4.541, 2.246, 10.733], [4.171, 8.528, 10.414], [0.276, 7.023, 7.622], [9.716, 10.345, 11.425], [7.284, 4.769, 11.508], [0.184, 3.05, 9.236], [8.124, 0.929, 5.356], [9.468, 7.234, 11.376], [9.788, 5.079, 23.261], [0.87, 2.248, 26.59], [0.87, 7.503, 26.588], [6.123, 3.401, 27.012], [7.795, 10.089, 21.626], [6.87, 3.06, 17.929], [9.624, 8.652, 27.013], [9.621, 10.088, 25.485], [2.568, 9.087, 21.758], [5.993, 7.618, 23.031], [2.615, 8.65, 27.015], [7.87, 7.504, 26.594], [7.87, 0.999, 25.004], [4.369, 0.998, 25.002], [2.62, 4.837, 25.492], [6.121, 8.652, 27.021], [9.621, 6.21, 26.962], [7.922, 7.089, 15.093], [6.083, 5.092, 23.317], [1.512, 5.458, 21.187], [7.092, 6.351, 19.114], [6.235, 3.805, 21.576], [7.855, 1.16, 22.916], [7.326, 1.438, 19.027], [7.874, 3.725, 25.197], [4.37, 6.25, 25.007], [0.873, 6.241, 25.009], [6.07, 10.32, 23.362], [0.872, 3.716, 25.2], [4.37, 7.501, 26.593], [6.117, 0.961, 26.959], [2.619, 10.086, 25.483], [9.541, 2.344, 23.235], [0.87, 8.965, 25.19], [2.623, 6.208, 26.963], [6.122, 4.841, 25.488], [4.347, 10.185, 21.463], [4.46, 1.12, 22.882], [4.319, 4.731, 21.559], [6.12, 10.089, 25.489], [9.624, 4.839, 25.491], [7.764, 6.495, 22.873], [0.853, 7.997, 21.467], [7.025, 4.933, 16.833], [4.317, 6.349, 22.842], [9.696, 10.386, 23.322], [2.618, 3.398, 27.02], [10.066, 2.147, 16.014], [4.371, 3.724, 25.202], [2.664, 7.608, 23.164], [8.031, 2.545, 21.388], [6.045, 9.019, 21.53], [0.944, 10.576, 21.432], [9.619, 0.958, 26.957], [4.371, 8.972, 25.204], [0.87, 0.991, 25.005], [2.886, 2.43, 22.76], [9.696, 3.838, 12.217], [7.869, 6.251, 25.009], [10.268, 6.393, 19.132], [9.8, 9.299, 21.539], [9.621, 3.4, 27.017], [6.118, 6.21, 26.961], [8.441, 2.081, 13.807], [7.871, 2.255, 26.586], [0.83, 6.516, 22.864], [7.869, 8.972, 25.202], [2.619, 0.956, 26.956], [4.369, 2.251, 26.588], [0.898, 1.38, 22.962], [6.09, 2.352, 23.022], [2.624, 10.43, 23.378], [8.572, 1.327, 15.258], [3.303, 0.873, 18.733], [7.973, 4.918, 21.688], [9.397, 7.642, 22.828], [7.7, 2.296, 11.278], [7.768, 7.49, 17.664], [3.663, 7.394, 19.126], [1.331, 9.952, 17.332], [2.453, 8.908, 19.675], [9.257, 9.7, 19.628], [7.468, 8.525, 16.23], [2.492, 3.967, 21.795], [4.16, 7.636, 21.044], [2.566, 5.08, 23.374], [7.309, 1.982, 16.234], [7.634, 4.509, 14.101], [2.513, 6.234, 18.97], [0.802, 3.181, 21.995], [7.742, 10.255, 18.974], [4.802, 3.026, 18.066], [5.435, 6.084, 12.731], [3.908, 2.382, 19.342], [7.268, 7.279, 20.878], [9.438, 3.695, 21.83], [8.915, 3.496, 18.026], [6.694, 4.38, 19.535], [6.361, 9.374, 19.496], [2.656, 3.379, 19.984], [9.614, 4.994, 15.938], [3.653, 8.442, 17.64], [5.194, 6.649, 18.85], [5.923, 8.639, 16.046], [0.798, 5.219, 19.415], [8.174, 3.549, 12.44], [4.945, 2.204, 20.706], [7.967, 5.424, 15.459], [9.418, 10.197, 15.108], [10.136, 3.63, 16.928], [2.652, 9.793, 18.174], [10.013, 4.15, 20.284], [8.025, 9.939, 14.912], [0.979, 4.122, 17.866]]}, "notes_on_the_results": {"note": "This is one small cell. Its step scatters from cell to cell by 0.6 to 1.2 V, depending on the layer, so only the mean of many is a prediction. A state's shares are as the DFT code divides it among the atoms, and another division would give other shares. In 27 of the 111 cells in the mean, cutting 3 bonds or fewer would part the two films. The other 84 have a mean shift of −0.61 ± 0.08 V."}, "run_times": ["melt and quench of 2 cells with the learned potential PET-MAD, 64 runs (186 atoms): 2,496 to 8,073 s each on 4 vCPUs (AMD EPYC, Intel Xeon).", "r²SCAN relaxation, 127 runs (186 atoms): 136 to 1,476 s each on 16 vCPUs (AMD EPYC, Intel Xeon).", "HSE06 single point, 4 runs (186 atoms): 783 to 1,793 s each on 16 vCPUs (AMD EPYC, Intel Xeon)."]}